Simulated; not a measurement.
{"what": "the Zr 3d, Hf 4f and O 1s XPS lines at a defect", "defect": "a vacancy of O", "place": "4.1 Å from the electrode's outer plane at interface 1, in the orthorhombic Hf₀.₅Zr₀.₅O₂", "stack": "orthorhombic Hf₀.₅Zr₀.₅O₂ between W(001) electrodes", "series": ["XPS lines: A vacancy of O (3-fold in the interior), in a stack of orthorhombic Hf₀.₅Zr₀.₅O₂ between W(001) electrodes, by its depth"], "model": "The clean cell has 258 atoms and an area of 133 Å², with sides of 11.4 and 11.7 Å. It repeats the electrode and the oxide with no vacuum, so it's a shorted capacitor with two interfaces, whose outer planes of metal are 18.3 Å apart. The electrode is 6 atomic planes of bcc W(001). It's strained by +3.0% and −1.2% in the plane, to fit the oxide, which has r²SCAN's lattice. The oxide has its exact formula, with no further oxygen for the electrode. Its interior is polarised across the layers, from interface 2 towards interface 1, and its planes of Hf and Zr alternate. From interface 1 to 2, its planes of 10 cations have 10, 20, 20, 20, 20, 18 and 12 O atoms before, between and after them. At interface 2 the electrode has drawn O outwards, so that the oxide's outer layers there are rebuilt and have O vacancies of their own. The learned potential PET-MAD annealed its faces from 2200 K, with springs that kept the electrode whole and the layers from mixing. r²SCAN took the lowest of 3 such stacks, tried 14 local disturbances on it (none of the last round lowered it by over 0.06 eV), and relaxed its atoms and period. It is one model, and a real interface has many structures.", "method": "XPS binding energies by ΔSCF in VASP 6.6.1, with plane waves to 420 eV and PAW potentials, in the meta-GGA r²SCAN, the meta-GGA LAK and the GGA PBEsol, each self-consistent. A binding energy is the total energy with one core electron taken from one atom, less the ground state's, with the atoms held. The valence electrons relax about the hole. The hole is spherical and has no spin, and the other core electrons are frozen, so there are no multiplets, spin–orbit splittings, satellites or widths. The structures were relaxed beforehand in our DFT code's r²SCAN. The runs have the one k-point (¼, ¼, 0), 0.2 eV of Gaussian smearing and no spin. The electron goes to the Fermi level, so the cell stays neutral. The hole's periodic images are removed by this study's own model of a Gaussian charge between grounded plates, with the oxide's calculated optical permittivity. The metal's electrons screen the hole, partly on its own atom, whose gain is counted in the bands within about 1 eV of the Fermi level. Holes are made only in the metal and within about 5.5 Å of it, since in so small a cell a further one and its images can pull the oxide's conduction band down to the Fermi level. The defect has the lowest form that a search found near its site, from starts that were built by rule or proposed by learned potentials. It's named as it was built, and its bonds show what it became. Only a few of the added and near atoms have a hole. Most near ones were picked for a bond to an added atom or for the largest change of their potential in our DFT code, so they aren't typical. The Fermi level sets its charge. Its own images are removed by that model too, with the static permittivity and a charge that is fitted to the far atoms' levels. The PAW files are Hf_sv_GW, O, W_sv_GW and Zr_sv. Where mixing didn't settle, a run went on by direct minimisation, and any error from FEXCP is that first try's.", "known_errors": "Against measurements, this study's HSE06 values (r²SCAN's at metals) were off on average by 0.32 eV (28.4%) in 55 shifts of atoms at interfaces or defects (with the right sign in 50 of the 51 of 0.3 eV or more), 0.33 eV (12.1%) in 16 shifts between layers (with the right sign in 16 of the 16 of 0.3 eV or more) and 0.42 eV (42% of a typical shift of 1 eV) in 38 lines counted from another element's or from a metal's Fermi level. Our marks are 25% with nine right signs in ten for each of the first two groups, and 0.5 eV for the third. By those, the first misses. Without GeO₂'s values, whose miss led us to change Ge's PAW file, the first group was 0.29 eV (26.6%) off, and the first misses. 49 more measured values have no calculated one. A measured peak's assignment to a bonding is itself often inferred, and some were measured on another shell, as Ga's and Ge's 3d. Of the shifts in the first two groups, O's 12 were 0.50 eV (32.1%) off. As a test of the frozen core, HSE06's shifts between gas molecules were set against all-electron ΔSCF in PySCF: Zr 3d was, in one shift, 0.09 eV (4%) too large; Hf 4f was, on average over 3 shifts, 0.29 eV (21%) too large; O 1s was, on average over 15 shifts, 0.02 eV (1%) off. The oxide's binding energies include this model's interface dipole, and are probably too high: against 18 measurements, such stacks' barriers for electrons in our DFT code's HSE06 were 0.8 eV off on average (25%) with oxidised interfaces and 1.3 eV (42%) with stoichiometric ones, mostly too low. In r²SCAN, in two stacks on Ru, a 4 × 4 mesh of k-points lowered the metal's line by 0.12 to 0.13 eV, which can be most of a metal atom's shift, and six of the oxide's by up to 0.06 eV (6% of a shift of 1 eV). In four stacks, twice the area moved eight of the oxide's lines by −0.07 to +0.12 eV. It raised most those whose hole draws part of an electron into the oxide, as happens where the barrier is low. ", "notes": ["No value is given where the hole and its periodic images pull an empty level of the oxide down to the Fermi level, and so draw electrons from the metal, which sudden photoemission need not do. That is so in r²SCAN, LAK and PBEsol for Hf211 in the clean stack, Hf216 in the clean stack, Zr128 in the clean stack, Zr122 in the clean stack, Zr126 in the clean stack, Zr124 in the clean stack and Zr124 with the defect, and in PBEsol for O114 in the clean stack, O114 with the defect and O100 with the defect."], "conventions": "A shift is positive where the binding energy is higher, and counts from a layer's mean line in the clean stack: Zr 3d, Hf 4f and O 1s from that of the orthorhombic Hf₀.₅Zr₀.₅O₂. A mean line is that of the layer's regular inner atoms, with their mean initial state and the mean screening of up to three of them. In the oxide they are those 3 to 5.5 Å from the metal, which screens them more than it would a thick film, and so unevenly that this zero is uncertain by a few tenths of an eV. A shift's initial-state part is that of the core's Kohn–Sham level in the ground state, and its final-state part is the rest, which comes from how the hole is screened. Each binding energy is calculated as a difference from the same line in a gas, and put on an absolute scale by the measured O 1s at 539.9 eV in H₂O (as given in Huang, J. Chem. Theory Comput., 20, 7990, 2024). A shift uses no measured value. Bader charges are our DFT code's, in r²SCAN, without the hole. Atoms keep their numbers in the clean stack. A depth counts from the plane that divides two layers, which an interface's own atoms can lie on either side of. Added atoms follow the last. A change is an atom's binding energy with the defect, less its own in the clean stack. Places in Å count from the defect's centre, with z across the layers.", "mean_lines_of_the_clean_stack": [{"line": "Hf 4f", "layer": "orthorhombic Hf₀.₅Zr₀.₅O₂", "inner_atoms": 2, "of_which_a_hole_counts_in_the_mean": 0, "shift_eV": "the zero", "standard_deviation_of_their_initial_state_shifts_in_PBEsol_eV": 0.29}, {"line": "Zr 3d", "layer": "orthorhombic Hf₀.₅Zr₀.₅O₂", "inner_atoms": 15, "of_which_a_hole_counts_in_the_mean": 0, "shift_eV": "the zero", "standard_deviation_of_their_initial_state_shifts_in_PBEsol_eV": 0.31}, {"line": "O 1s", "layer": "orthorhombic Hf₀.₅Zr₀.₅O₂", "inner_atoms": 38, "of_which_a_hole_counts_in_the_mean": 3, "shift_eV": "the zero", "O 1s binding energy from the Fermi level, eV": {"r²SCAN": 531.12, "LAK": 531.06, "PBEsol": 531.21}, "standard_deviation_of_their_initial_state_shifts_in_PBEsol_eV": 0.35, "part of the line that is screening by the other layers, in the continuum model, eV": -0.27}], "the_same_atoms_in_the_clean_stack": [{"atom": "Zr124", "place": "5.0 Å into the orthorhombic Hf₀.₅Zr₀.₅O₂ from the electrode's outer plane at interface 1", "bonds_angstrom": {"O103": 2.071, "O144": 2.095, "O113": 2.102, "O130": 2.158, "O100": 2.238, "O134": 2.256, "O114": 2.275}, "bader_charge": 2.69}, {"atom": "Hf94", "place": "2.2 Å into the orthorhombic Hf₀.₅Zr₀.₅O₂ from the electrode's outer plane at interface 1", "bonds_angstrom": {"O84": 2.031, "O85": 2.067, "O100": 2.124, "O113": 2.147, "W71": 3.182, "W72": 3.39}, "bader_charge": 2.19, "Hf 4f binding energy from the Fermi level, less that of gaseous HfF₄ from the vacuum, eV": {"r²SCAN": -9.35, "LAK": -9.25, "PBEsol": -9.2}, "its_gain_of_electrons_with_the_hole_in_r²SCAN": 0.21}, {"atom": "O114", "place": "3.7 Å into the orthorhombic Hf₀.₅Zr₀.₅O₂ from the electrode's outer plane at interface 1", "bonds_angstrom": {"Hf95": 2.147, "Hf92": 2.251, "Zr124": 2.275, "Zr123": 2.324}, "bader_charge": -1.41, "O 1s shift, eV": {"r²SCAN": 0.03, "LAK": 0.0}, "O 1s binding energy from the Fermi level, eV": {"r²SCAN": 531.15, "LAK": 531.06}, "its_gain_of_electrons_with_the_hole_in_r²SCAN": 0.0}, {"atom": "O100", "place": "3.5 Å into the orthorhombic Hf₀.₅Zr₀.₅O₂ from the electrode's outer plane at interface 1", "bonds_angstrom": {"Hf91": 2.039, "Hf94": 2.124, "Zr124": 2.238, "Zr121": 2.385}, "bader_charge": -1.36, "O 1s shift, eV": {"r²SCAN": 0.17, "LAK": 0.15, "PBEsol": 0.2}, "parts_of_PBEsol's_shift_eV": {"initial_state": 0.31, "final_state": -0.11}, "O 1s binding energy from the Fermi level, eV": {"r²SCAN": 531.29, "LAK": 531.2, "PBEsol": 531.41}, "its_gain_of_electrons_with_the_hole_in_r²SCAN": 0.0}], "with_the_defect": [{"place": "4.1 Å into the orthorhombic Hf₀.₅Zr₀.₅O₂ from the electrode's outer plane at interface 1", "atoms_with_a_hole": [{"atom": "Zr124", "which": "2.0 Å from the defect's centre", "place": "5.0 Å into the orthorhombic Hf₀.₅Zr₀.₅O₂ from the electrode's outer plane at interface 1", "bonds_angstrom": {"O144": 2.084, "O103": 2.085, "O100": 2.159, "O130": 2.18, "O114": 2.201, "O134": 2.319}, "bader_charge": 2.21}, {"atom": "Hf94", "which": "2.3 Å from the defect's centre", "place": "2.1 Å into the orthorhombic Hf₀.₅Zr₀.₅O₂ from the electrode's outer plane at interface 1", "bonds_angstrom": {"O84": 2.033, "O100": 2.096, "O85": 2.099, "W71": 3.115, "W72": 3.286, "Hf95": 3.389}, "bader_charge": 1.84, "Hf 4f binding energy from the Fermi level, less that of gaseous HfF₄ from the vacuum, eV": {"r²SCAN": -9.74, "LAK": -9.64, "PBEsol": -9.54}, "its_gain_of_electrons_with_the_hole_in_r²SCAN": 0.11, "change_eV": {"r²SCAN": -0.39, "LAK": -0.39, "PBEsol": -0.34}, "parts_of_PBEsol's_change_eV": {"initial_state": -0.21, "final_state": -0.13}}, {"atom": "O114", "which": "2.7 Å from the defect's centre", "place": "3.8 Å into the orthorhombic Hf₀.₅Zr₀.₅O₂ from the electrode's outer plane at interface 1", "bonds_angstrom": {"Hf95": 2.112, "Zr124": 2.201, "Hf92": 2.264, "Zr123": 2.322}, "bader_charge": -1.43, "O 1s shift, eV": {"r²SCAN": 0.08, "LAK": 0.04}, "O 1s binding energy from the Fermi level, eV": {"r²SCAN": 531.2, "LAK": 531.09}, "its_gain_of_electrons_with_the_hole_in_r²SCAN": 0.0, "change_eV": {"r²SCAN": 0.05, "LAK": 0.03}}, {"atom": "O100", "which": "2.4 Å from the defect's centre", "place": "3.5 Å into the orthorhombic Hf₀.₅Zr₀.₅O₂ from the electrode's outer plane at interface 1", "bonds_angstrom": {"Hf91": 2.087, "Hf94": 2.096, "Zr124": 2.159, "Zr121": 2.493}, "bader_charge": -1.39, "O 1s shift, eV": {"r²SCAN": 0.23, "LAK": 0.2}, "O 1s binding energy from the Fermi level, eV": {"r²SCAN": 531.35, "LAK": 531.25}, "its_gain_of_electrons_with_the_hole_in_r²SCAN": 0.0, "change_eV": {"r²SCAN": 0.06, "LAK": 0.05}}], "near_atoms_angstrom": {"Zr125": [1.78, 0.34, 0.91], "Zr124": [-1.69, -0.76, 0.85], "Hf94": [-0.61, 0.78, -2.02], "O100": [-2.14, 0.78, -0.59], "O104": [2.19, -1.39, -0.41], "O114": [-0.99, -2.48, -0.33], "O115": [1.51, 2.27, 0.39], "O144": [-0.53, -0.79, 2.58], "O84": [1.35, 1.29, -2.03], "Hf95": [0.72, -2.3, -1.56], "O145": [1.19, 1.19, 2.77], "O130": [-2.35, 0.9, 2.1], "O105": [-0.92, 3.15, -0.16], "O133": [2.09, -1.4, 2.14], "O108": [3.48, 0.92, -0.41], "O103": [-3.4, -1.41, -0.16], "Hf154": [-0.72, 1.25, 3.46]}, "PBEsol's initial-state changes of the near atoms' lines, with no hole, eV": {"Zr125 3d": 0.07, "Zr124 3d": -0.24, "Hf94 4f": -0.21, "O100 1s": 0.19, "O104 1s": 0.14, "O114 1s": 0.13, "O115 1s": 0.13, "O144 1s": 0.12, "O84 1s": 0.07, "Hf95 4f": -0.14, "O145 1s": -0.01, "O130 1s": -0.04, "O105 1s": -0.06, "O133 1s": 0.0, "O108 1s": 0.02, "O103 1s": -0.01, "Hf154 4f": -0.02}}], "agreement_of_the_functionals_on_the_changes": {"margin": 0.1, "all methods": {"on_each_atom's_sign": {"agree": 1, "disagree": 0, "too_close_to_tell": 2}, "on_each_pair's_order": {"agree": 2, "disagree": 0, "too_close_to_tell": 1}}, "LAK against r²SCAN": {"on_each_atom's_sign": {"agree": 1, "disagree": 0, "too_close_to_tell": 2}, "on_each_pair's_order": {"agree": 2, "disagree": 0, "too_close_to_tell": 1}, "mean_difference": -0.01, "mean_absolute_difference_as_percent_of_the_mean_size": 6.0, "mean_absolute_difference_in_changes_between_atoms_as_percent_of_their_mean_size": 4.4}}, "median minutes for one hole on 32 CPUs, with each functional starting from the last one's orbitals": {"PBEsol": 16.5, "r²SCAN": 15.2, "LAK": 13.8}, "run_times": ["single points of the ground state in VASP, in PBEsol, then r²SCAN, then LAK, 2 runs (257 to 258 atoms): 1,682 to 1,746 s each on 32 vCPUs (AMD EPYC, Intel Xeon).", "single points with a core hole in VASP, in PBEsol, then r²SCAN, then LAK, 16 runs (257 to 258 atoms): 1,767 to 6,327 s each on 32 vCPUs (AMD EPYC, Intel Xeon)."]}